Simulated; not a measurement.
{"formula": "Rh2Pd13", "space_group": "P-1", "property": "Bader charges", "method": {"name": "r²SCAN, with Bader's analysis of the density", "program": "our DFT code", "known_error": "In our tests on over 100 crystals, our DFT code's and VASP's mean charges of an element differed by 0.01 e in the median, and by about 0.3 e at most, in perchlorates, where our DFT code's match a calculation with all the electrons."}, "notes": ["A Bader charge is not an oxidation state: in a salt it's usually smaller, and in an alloy it also counts how the atoms share the space.", "Our own script averages the atoms' charges, and gives any maximum of the density on a bond between two like atoms of a non-metal or metalloid to those atoms.", "Electrons between the atoms, as in an electride, count as an atom's unless the density has a maximum there.", "The remaining notes are on the crystal's structure and ground state.", "r²SCAN can give a metal moments that are too large, or that the real one lacks, and can choose the wrong order."], "caution": "The crystal's structure or ground state is in some doubt; see the notes after the results.", "values": {"mean_charges_e": {"Rh": 0.15, "Pd": -0.02}, "mean_basin_volumes_Å3": {"Rh": 14.7, "Pd": 14.9}}, "structure": {"cell": {"a": 4.78, "b": 6.172, "c": 8.279, "alpha": 102.96, "beta": 106.63, "gamma": 97.37}, "sites": [["Rh", "2i", 0.4009, 0.8057, 0.5324], ["Pd", "1a", 0, 0, 0], ["Pd", "2i", 0.0043, 0.0029, 0.3353], ["Pd", "2i", 0.1972, 0.3998, 0.5984], ["Pd", "2i", 0.2001, 0.4007, 0.9336], ["Pd", "2i", 0.2079, 0.4032, 0.2701], ["Pd", "2i", 0.397, 0.8005, 0.8637], ["Pd", "2i", 0.4024, 0.8011, 0.2028]], "relaxed_in": "r²SCAN", "starting_structure": "a calculated one from the Alexandria database"}, "ground_state": {"method": "r²SCAN", "program": "our DFT code", "energy_above_hull_meV_per_atom": 22, "magnetic_order": "ferromagnetic"}, "notes_on_the_results": {"notes": ["The remaining notes are on the crystal's structure and ground state.", "The ground state leaves out spin–orbit coupling, which is strong on Rh, and can change or remove the moments, and with them the order and any gap."]}, "run_times": {"this_property": ["Our DFT code, r²SCAN single point with Bader charges (15 atoms, 432 k-points, spin-polarised): 2.9 min on 16 vCPUs (Intel Xeon)."]}}